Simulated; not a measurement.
{"formula": "SrGa2B2O7", "space_group": "Cmcm", "property": "large polarons", "method": {"name": "r²SCAN, by Fröhlich's model and Feynman's solution of it, from the band masses, the Born charges and the vibrations at Γ", "program": "dft", "known_error": "In our tests on six simple semiconductors and halides, the electrons' coupling lay within 20% of the value that follows from measurements in five (listed by Devreese, arXiv:cond-mat/0004497) and was half of it in CuCl (whose measured phonon we took from memory), and holes, edges of d or f bands and compounds of Pb, Bi or Po weren't tested."}, "notes": ["Masses are in electron masses, at the polar phonons' energy from each band edge, and α is the Fröhlich coupling. The model leaves out short-range forces, which can trap a carrier whatever its α.", "Here k is in the reciprocal vectors of the cell that is given.", "The remaining notes are on the crystal's structure and ground state.", "The gap in r²SCAN is typically 20 to 30% too narrow, by our tests."], "caution": "Some of these results are doubtful; see the notes after them.", "values": {"electron_frohlich_coupling": 2.56, "electron_polaron_binding_meV": 137, "electron_polaron_mass_m_e": 0.73, "hole_frohlich_coupling": 7.9, "hole_polaron_binding_meV": null, "hole_polaron_mass_m_e": null, "mean_longitudinal_polar_phonon_meV": 51}, "structure": {"cell": {"a": 11.71, "b": 8.372, "c": 5.702}, "sites": [["Sr", "4c", 0, 0.1835, 0.25], ["Ga", "8g", 0.2091, 0.9157, 0.25], ["B", "8g", 0.1093, 0.5961, 0.25], ["O", "4c", 0, 0.6624, 0.25], ["O", "8e", 0.1298, 0, 0], ["O", "8g", 0.1303, 0.4353, 0.25], ["O", "8g", 0.1996, 0.6965, 0.25]], "relaxed_in": "r²SCAN", "starting_structure": "a measured one from the Crystallography Open Database"}, "ground_state": {"method": "r²SCAN", "program": "dft", "energy_above_hull_meV_per_atom": 5, "magnetic_order": "none"}, "notes_on_the_results": {"notes": ["ε∞ is 3.00 and ε₀ is 8.98, and 1/ε∞ − 1/ε₀, as a mean over directions, is 0.219. The longitudinal polar modes that screen most lie between 11 and 174 meV. One mean stands for them only roughly.", "Electrons, at Γ: the conductivity mass is 0.43, and α uses ⟨√m⟩² = 0.43. Summed over the polar modes, α is 2.56, and with a mean phonon of 51 meV the length √(ħ/2mω) is 13.1 Å. The polaron is bound by 137 meV, and its mass is 0.73.", "Holes, at a point near k = (0, 0.67, 0): the conductivity mass is 3.6, and α uses ⟨√m⟩² = 3.9. Summed over the polar modes, α is 7.90, and with a mean phonon of 50 meV the length √(ħ/2mω) is 4.4 Å. The polaron is bound by 480 meV, and its mass is 160. The polaron's binding and mass count as no value, since so strongly coupled a carrier may well trap itself and hop, which a large polaron's model doesn't describe."]}, "run_times": {"this_property": ["r²SCAN DFPT Γ-point phonons, permittivity and Born charges with their ground state (24 atoms, 36 k-points, 36-point k-mesh for the density and further k-points of its own for the field's response): 41 s on 16 vCPUs (AMD EPYC).", "r²SCAN single point with band energies, 2 runs (24 atoms, 36 k-points): 10 s (bands at 56 k-points) and 14 s (bands at 99 k-points) on 16 vCPUs (AMD EPYC).", "r²SCAN single point with band energies (24 atoms, 36 k-points, bands at 1 k-point): 7 s on 4 vCPUs (AMD EPYC).", "Together these used 18 vCPU-minutes."]}}